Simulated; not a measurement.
{"formula": "Sr2Al2O5", "space_group": "Ima2", "property": "point defect", "of": {"defect": "Cr on Al's site", "site": ["Al", "4a", 0, 0, 0.4963]}, "method": {"name": "r²SCAN supercell at one k-point, searched from several starting structures in PBEsol, corrected for its size, and set against HSE06's band edges", "program": "VASP 6.6.1, with our DFT code for the band edges and the permittivity, and pydefect 0.10.1 for the correction", "known_error": "Twenty-nine levels of Ti to Cu, nearly all in tetrahedral semiconductors, were 0.2 eV from measured ones on average, but both in gaps of over 3.5 eV were 0.8 too high; formation energies were 0.5 eV off for Schottky and Frenkel pairs, nearly all in halides, and a like calculation of neutral oxygen vacancies was 0.8 eV off."}, "notes": ["Where Cr has a partly filled d or f shell, its levels are less sure, since r²SCAN misplaces such a shell.", "Only the nearest neighbours are listed, so longer bonds may be left out.", "The remaining notes are on the crystal's structure and ground state.", "The gap in r²SCAN is typically 20 to 30% too narrow, by our tests."], "caution": "Some of these results are doubtful; see the notes after them.", "values": {"stable_charges": null, "transition_levels": null, "formation_energy_with_fermi_level_at_valence_band_top_eV": null, "formation_energy_with_fermi_level_in_mid_gap_eV": null}, "structure": {"cell": {"a": 14.867, "b": 5.547, "c": 5.423}, "sites": [["Sr", "8c", 0.1116, 0.0122, 0], ["Al", "4a", 0, 0, 0.4963], ["Al", "4b", 0.25, 0.572, 0.0237], ["O", "4b", 0.25, 0.6739, 0.33], ["O", "8c", 0.0072, 0.7478, 0.2474], ["O", "8c", 0.1414, 0.0489, 0.4858]], "relaxed_in": "r²SCAN", "starting_structure": "a calculated one from the Alexandria database"}, "ground_state": {"method": "r²SCAN", "program": "our DFT code", "energy_above_hull_meV_per_atom": 52, "magnetic_order": "none"}, "notes_on_the_results": {"notes": ["Charges from +3 to −1 were calculated, in a supercell of 90 atoms whose images lie 11.4 Å apart. There, at one mean-value k-point, away from Γ, VASP relaxed 30 defect structures with PBEsol, and then, with r²SCAN, the best at each charge that the defect held. A relaxation stops, often at its first step in the second functional, once it is predicted to gain under 4 meV more in the first or 8 meV in the second, and that gain is counted. One that runs out of steps may have up to 50 meV left. The size correction (after Kumagai and Oba) uses a static permittivity of 11 to 21 by axis. Of two sites it is on the one that is lowest at a charge of +3, by 0.41 eV in PBEsol. Its other charges were started only there, and on another site its levels may differ.", "The band edges are HSE06's, by our DFT code, 4.6 eV apart. Aligned by the mean electrostatic potential, HSE06's valence-band top lies 0.83 eV below r²SCAN's, and its conduction-band bottom 0.19 eV above r²SCAN's, whose gap is 3.55 eV with the supercell's settings. Unless it is said below, a deep level stays put while those edges move, so its depth changes by that edge's shift.", "The defect's levels aren't settled, since at a charge of +3 the whole cell rearranged. Started from the same rearrangement, the perfect supercell gains nothing that matters in PBEsol, so the rearrangement is the defect's own, and reaches too far for this cell.", "The study goes on without counting those runs of the defect, so none of the numbers below is settled. That leaves no calculated state at a charge of +3, though one there may be stable. It may lie far lower, so any formation energy below may be far too high, and any charge beyond those that were calculated is a guess. As the Fermi level rises through the gap, the defect's charge goes from +2 to +1, then 0, then −1. (+2/+1) lies 0.40 eV above the valence-band top and 4.17 eV below the conduction-band bottom. (+1/0) lies 1.33 eV above the valence-band top and 3.24 eV below the conduction-band bottom. (0/−1) lies 3.62 eV above the valence-band top and 0.95 eV below the conduction-band bottom.", "At a charge of +2, with one unpaired electron and 87% of the atoms' spin on one Cr, it has 6 O at 1.84 to 2.06 Å, where Al had 6 O at 1.94 to 2.12 Å. At a charge of +1, with two unpaired electrons and 96% of the atoms' spin on one Cr, it has 6 O at 1.91 to 2.11 Å, where Al had 6 O at 1.94 to 2.12 Å. At a charge of 0, with three unpaired electrons and 96% of the atoms' spin on one Cr, it has 6 O at 2.01 to 2.14 Å, where Al had 6 O at 1.94 to 2.12 Å. At a charge of −1, with four unpaired electrons and 96% of the atoms' spin on one Cr, it has 4 O at 2.04 Å, where Al had 6 O at 1.94 to 2.12 Å (of which 2 O are now 2.67 to 2.74 Å away), and 2 O atoms have moved 0.7 Å away from the defect's site.", "Formation energy, not settled: −0.48 eV with the Fermi level in mid-gap (−2.22 eV at the valence-band top and −1.43 eV at the conduction-band bottom), under the conditions of growth that favour the defect most, with chemical potentials, counted from the elements at 0 K, of 0.00 eV for Cr and −2.31 eV for Al, in equilibrium with solid Sr₃Al₄O₉ (structure by analogy), solid Sr₁₀Al₆O₁₉ from the Materials Project and solid SrCr₂O₄ from the Materials Project. Where the energy is below zero, the defect would form until it had moved the Fermi level. These energies put the crystal 52 meV per atom above its competing phases of other formulas, so it is taken as level with them, which narrows the chemical potentials' range or fixes them.", "At a charge of +1 the defect can capture an electron from the conduction-band bottom, which frees 3.24 eV. Its luminescence isn't settled, since its levels aren't, so these numbers are only for information. The atoms then move, by 1.2 amu^½ Å in mass-weighted distance, and give 1.07 eV to phonons, so the emission peaks at 2.17 eV. Of that relaxation, 0.43 eV is the correction for the cell's size, mostly for the ions' polarisation beyond it. The motion and its forces are only those within the cell. By the forces that set off that motion, the phonons' mean energy is 78 meV, and so the Huang–Rhys factor is 14. That makes the band 0.68 eV wide at half its height in the cold, and 0.71 eV at 300 K. The two states' parabolas cross 1.1 eV up, which is the classical barrier to capture without light. Any error in HSE06's gap passes into these energies.", "These further numbers aren't settled. A state at a charge of +3 isn't counted, since the whole cell rearranged. If it is counted, then by r²SCAN's own states, at +3, +2, +1, 0 and −1, (+3/+1) lies 0.91 eV above the valence-band top."]}, "run_times": {"this_property": ["Our DFT code, r²SCAN single point (18 atoms, 36 k-points): 7 s on 4 vCPUs (AMD EPYC 9R45).", "Our DFT code, HSE06 single point (18 atoms, 32 k-points): 43 s on 16 vCPUs (Intel Xeon).", "Our DFT code, r²SCAN single point with band energies (18 atoms, 128 k-points, bands at 4 k-points): 37 s on 4 vCPUs (Intel Xeon Platinum 8259CL).", "Our DFT code, r²SCAN DFPT Γ-point phonons, permittivity and Born charges with their ground state (18 atoms, 36 k-points, further k-points of its own for the field's response): 77 s on 4 vCPUs (AMD EPYC).", "pydefect, finite-size charge corrections, 30 runs: 2 to 3 s each on 4 vCPUs, summing to 70 s.", "Its runs, timed or not, include those on the perfect crystal, and any on an element, but not those behind its hull of competing phases."]}}